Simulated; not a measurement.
{"formula": "Sr2Pd3InSb4", "space_group": "P-4m2", "property": "Bader charges", "method": {"name": "r²SCAN+rVV10, with Bader's analysis of the density", "program": "our DFT code", "known_error": "In our tests on over 100 crystals, our DFT code's and VASP's mean charges of an element differed by 0.01 e in the median, and by about 0.3 e at most, in perchlorates, where our DFT code's match a calculation with all the electrons."}, "notes": ["Sites are numbered by element in the order of the structure's list, and are given only where an element's atoms differ by 0.05 e or more.", "A Bader charge is not an oxidation state: in a salt it's usually smaller, and in an alloy it also counts how the atoms share the space.", "Our own script averages the atoms' charges, and gives any maximum of the density on a bond between two like atoms of a non-metal or metalloid to those atoms.", "Electrons between the atoms, as in an electride, count as an atom's unless the density has a maximum there.", "The values leave out spin–orbit coupling."], "values": {"mean_charges_e": {"Sr": 1.43, "Pd": -0.69, "In": 0.41, "Sb": -0.3}, "charges_of_unlike_sites_e": {"Pd1": -0.56, "Pd2": -0.76, "Sb1": -0.02, "Sb2": 0.0, "Sb3": -0.59}, "mean_basin_volumes_Å3": {"Sr": 19.8, "Pd": 23.1, "In": 22.1, "Sb": 28.0}}, "structure": {"cell": {"a": 4.567, "c": 11.655}, "sites": [["Sr", "2g", 0, 0.5, 0.2581], ["Pd", "1a", 0, 0, 0], ["Pd", "2g", 0, 0.5, 0.6271], ["In", "1b", 0.5, 0.5, 0], ["Sb", "1c", 0.5, 0.5, 0.5], ["Sb", "1d", 0, 0, 0.5], ["Sb", "2g", 0, 0.5, 0.8525]], "relaxed_in": "r²SCAN+rVV10", "starting_structure": "a calculated one from the Alexandria database"}, "ground_state": {"method": "r²SCAN+rVV10", "program": "our DFT code", "energy_above_hull_meV_per_atom": 60, "magnetic_order": "none"}, "run_times": {"this_property": ["Our DFT code, r²SCAN+rVV10 single point with Bader charges (10 atoms, 384 k-points): 44 s on 4 vCPUs (AMD EPYC)."]}}